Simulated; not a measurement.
{"formula": "YB", "space_group": "R-3m", "property": "optical response and colour of a metal", "method": {"name": "r²SCAN+rVV10", "program": "dft", "known_error": "In our tests on 21 metals, its reflectance near 633 nm missed the measured one by 4 percentage points in the median, but by 19 to 28 in copper, TiN and AuAl₂, and in an earlier test by 38 in VN."}, "notes": ["The spectrum is that of independent particles, without local fields or spin–orbit coupling. The free electrons' damping isn't calculated, but taken as 0.1 eV. The transitions between bands are smeared by 0.1 eV, and their lifetimes, which would smooth peaks and dips, are left out.", "A reflectance is a flat surface's at normal incidence, and the colour is that of its mirror reflection in daylight. They and ε are means over polarisations. The film is free-standing and has that mean ε, and the sunlight is AM1.5G. The sphere is far smaller than the wavelength, and a value for a range is a mean over photon energy. The dip is the lowest clear local minimum from 390 to 750 nm, and its place is only rough.", "Local fields would change ε most for light polarised perpendicular to its layers.", "The lowest plasmon is taken as the first energy at which ε₁ rises through zero with an ε₂ under 2, or under 5 if that zero is sharp. The strongest peak of energy loss can lie far higher. Over 8 eV ε₁ often grazes zero, so the plasmon can be many eV wide, and another zero could have counted. Its energy hasn't been tested against measurement."], "values": {"unscreened_plasma_energy_of_free_electrons_eV": 4.12, "least_unscreened_plasma_energy_over_polarisations_eV": 3.31, "polarisation_of_plasmon_and_onset": "across c", "lowest_plasmon_eV": 15.54, "interband_onset_eV": null, "reflectance_percent": {"450 nm": 29, "550 nm": 40, "633 nm": 48, "650 nm": 49}, "permittivity_at_633_nm": {"ε1": -2.3, "ε2": 10}, "dip_in_reflectance": {"wavelength_nm": 400, "reflectance_percent": 29}, "interband_ε2": {"0.5 eV": 63, "0.75 eV": 16, "1 eV": 11, "1.25 eV": 12, "1.5 eV": 15, "2 eV": 9.9, "3 eV": 6.6, "5 eV": 5.3}, "plasmonic_quality_−ε1/ε2_at_633_nm": 0.22, "colour_CIELAB": {"L*": 71, "a*": 1, "b*": 14, "C*": 14}, "sunlight_absorbed_by_an_opaque_piece_percent": 49, "daylight_through_a_10_nm_film_percent": 46, "width_of_hyperbolic_range_eV": 0.0, "absorption_of_a_small_sphere_in_water_um2_per_um3": {"400 to 700 nm": 24, "700 to 1350 nm": 8.6}, "mean_interband_ε2_from_800_to_2500_nm": 18}, "structure": {"cell": {"a": 3.34, "c": 21.196}, "sites": [["Y", "6c", 0, 0, 0.0882], ["B", "6c", 0, 0, 0.3327]], "relaxed_in": "r²SCAN+rVV10", "starting_structure": "a calculated one, made by putting other elements into a structure from the Materials Project or the Crystallography Open Database and relaxing it with the learned potential PET-OMat"}, "ground_state": {"method": "r²SCAN+rVV10", "program": "dft", "energy_above_hull_meV_per_atom": 60, "magnetic_order": "none"}, "notes_on_the_results": {"notes": ["The free electrons' plasma energy is 4.12 eV (4.5 across c and 3.3 along c). The plasmon is given for light polarised across c, where the crystal conducts best. That polarisation's ε₁ first rises through zero at 2.64 eV, but with an ε₂ of 5.8 that is too damped to count as a plasmon. The lowest zero that is sharp, or has little loss, is the plasmon at 15.54 eV.", "Up to 8 eV, the mean ε₂ of the transitions between bands has local peaks of 16 at 1.6 eV, 10 at 3.9 eV and 7.4 at 6.7 eV. For light polarised across c, the ε₂ of the transitions between bands is already over 1 at 0.3 eV, the lowest energy that is looked at, so no onset is given. A clear window, in which it stays under 1 just above the plasmon, is looked for only where the plasmon lies under 5 eV.", "At 633 nm, by axis, ε is −4.2 + 11i across c and 1.5 + 9.4i along c. Depending on the polarisation, it reflects 53% across c and 38% along c, a contrast of 15 points.", "Between 0.5 and 5 eV, a small sphere of it in water absorbs with its most prominent peak at 4.67 eV, where its cross-section for each volume is 62 μm² per μm³ and ε is −0.71 + 5.6i for the polarisation that absorbs most. The sphere's plasmon needs ε₁ near −3.5 and a small ε₂.", "From 1.00 eV to 2.64 eV, ε₁ is negative for one polarisation and positive for another, and that is the widest of several such stretches. But to count as hyperbolic it has to be larger in size than ε₂ in both, and no such range is 0.05 eV wide. Within that stretch it comes nearest at 1.20 eV, where ε is −7.7 + 13i across c and 5.2 + 10i along c.", "The remaining notes are on the crystal's structure and ground state.", "Another structure of this formula, one from Alexandria in space group Cmcm, lies 31 meV per atom below the crystal."]}, "run_times": {"this_property": ["r²SCAN+rVV10 single point with independent-particle optics (4 atoms, 968 k-points, 31 empty bands): 5.5 min on 4 vCPUs (AMD EPYC)."]}}